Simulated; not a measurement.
{"formula": "ZnSnAs2", "space_group": "I-42d", "property": "relaxed structure and ground state", "method": {"name": "optB88-vdW", "program": "VASP 6.6.1", "in_general": "The crystal is relaxed with density functional theory in VASP, a plane-wave PAW code, using optB88-vdW, a nonlocal van der Waals functional, with spin. DFT starts from a learned potential's guess (PET-MAD or PET-OMat) where that lies near the starting structure, and from the starting structure too where the guess goes far. A few collinear magnetic orders are tried wherever a moment survives, and the relaxation keeps the starting symmetry unless such an order lowers it. All this is at 0 K, for perfectly ordered crystals, without zero-point energy, spin–orbit coupling or a Hubbard U. VASP gives the energies, forces and stresses, and our own optimiser moves the atoms and the cell, with the stress corrected for the finite cutoff."}, "structure": {"cell": {"a": 5.923, "c": 11.904}, "sites": [["Zn", "4a", 0, 0, 0], ["Sn", "4b", 0, 0, 0.5], ["As", "8d", 0.2254, 0.25, 0.125]], "relaxed_in": "optB88-vdW", "starting_structure": "a measured one from the Crystallography Open Database", "before_relaxation": {"space_group": "I-42d", "cell": {"a": 5.851, "c": 11.702}, "sites": [["Zn", "4a", 0, 0, 0], ["Sn", "4b", 0, 0, 0.5], ["As", "8d", 0.237, 0.25, 0.125]]}}, "values": {"volume_Å3_per_atom": 26.1, "density_g_per_cm3": 5.31, "formation_energy_eV_per_atom": -0.193, "band_gap_eV": 0.0, "magnetic_order": "none"}, "measured": ["Measured at an unlisted temperature: a = 5.851 Å and c = 11.702 Å (Pfister, Acta Crystallographica 16, 153, 1963; COD 2310651). The relaxed volume is 4.2% larger. In the measured cell, the relaxed fractional coordinates put every atom within 0.07 Å of its measured place."], "notes_on_the_results": {"notes": ["Relaxed ZnSnAs₂: space group I-42d, 8 atoms in the primitive cell, 26.10 Å³ per atom, 5.31 g/cm³", "Neighbours: Zn has 4 As at 2.49 Å [ZnAs₄ tetrahedron]. Sn has 4 As at 2.66 Å [SnAs₄ tetrahedron]. As has 2 Zn at 2.49 Å and 2 Sn at 2.66 Å.", "Formation energy: −0.193 eV per atom, from hcp Zn (space group P6_3/mmc), grey Sn (space group Fd-3m) and grey As (space group R-3m).", "Magnetism: no moments survive from a start with parallel spins.", "Band gap (optB88-vdW): none, or under 0.05 eV, as the valence and conduction bands touch or nearly do. The density of states at the Fermi level, averaged over about 0.1 eV, is under 0.02 per eV per atom."]}, "run_times": {"this_calculation": ["VASP, optB88-vdW single point, 2 runs (8 atoms): 44 s (3×3×3 k-mesh, spin-polarised, light settings) and 77 s (245 k-points) on 16 vCPUs (AMD EPYC).", "The learned potential PET-OMat, finite-difference Hessian to precondition DFT's relaxation (8 atoms): 8 s on 4 vCPUs (AMD EPYC).", "VASP, optB88-vdW relaxation (8 atoms, 5×5×5 k-mesh, 3 steps): 2.1 min on 16 vCPUs (AMD EPYC).", "VASP, optB88-vdW single point with band energies (8 atoms, 245 k-points, bands at 256 k-points): 5.3 min on 16 vCPUs (AMD EPYC).", "Together these used 2.5 vCPU-hours."]}}